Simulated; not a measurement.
{"formula": "MnSbF4", "space_group": "I4_1/amd", "property": "dielectric response", "method": {"name": "r²SCAN+U (U = 1.7 eV on Mn) finite displacements for the vibrations and the Born charges, by forces and Berry phases, and HSE06 perturbation theory for the electronic permittivity, at 0 K, in its magnetic order", "program": "dft", "known_error": "In our tests of this method on magnetic insulators in which HSE06 gave a value, most of them with a U, the electronic permittivity was typically 5% from the measured one (12 crystals, whose mean errors reached 10%), and the static one typically 7% (15, many measured at room temperature, whose mean errors reached 21%)."}, "notes": ["Perturbation theory here doesn't take r²SCAN with spin, so the electronic permittivity is HSE06's, on the same structure.", "The indices and the reflectance, at normal incidence, hold well below the gap and above the vibrations, and the polarisability is by Clausius and Mossotti's relation. A single permittivity is a mean over directions, and the single index and the reflectance follow from the mean electronic permittivity. The principal indices are listed lowest first, and the birefringence is their spread.", "Tensors have x along a and y in the plane of a and b, and a Born tensor is that of the atom at its site's listed position, with a row for each direction of the field.", "The listed frequencies are harmonic, at Γ and transverse, with each degenerate set given once. Stability away from Γ wasn't calculated.", "The values leave out spin–orbit coupling.", "The remaining notes are on the crystal's structure and ground state.", "In our tests on five chlorides and bromides, the gap in r²SCAN with a U was up to 1.5 eV too narrow. We have tested no fluoride, whose gap may be several eV too narrow.", "r²SCAN+U can choose the wrong magnetic order, or give one to a crystal that really has none."], "caution": "Some of these results are doubtful; see the notes after them.", "structure": {"origin_choice": 2, "cell": {"a": 8.003, "c": 5.961}, "sites": [["Mn", "4a", 0, 0.75, 0.125], ["Sb", "4b", 0, 0.25, 0.375], ["F", "16h", 0, 0.0136, 0.7375]], "relaxed_in": "r²SCAN+U (U = 1.7 eV on Mn)", "starting_structure": "a calculated one from the Alexandria database"}, "values": {"static_permittivity": 28.0, "electronic_permittivity": 4.33, "ionic_permittivity": 23.6, "refractive_index": 2.08, "principal_refractive_indices": [2.037, 2.037, 2.167], "birefringence": 0.13, "reflectance_below_the_gap": 0.123, "electronic_polarisability_Å3_per_formula_unit": 12.0, "static_permittivity_tensor": [[16.1, 0, 0], [0, 16.1, 0], [0, 0, 51.7]], "electronic_permittivity_tensor": [[4.15, 0, 0], [0, 4.15, 0], [0, 0, 4.69]], "born_charges_e": [{"site": "Mn", "mean": 2.73, "tensor": [[2.59, 0, 0], [0, 2.59, 0], [0, 0, 3.0]]}, {"site": "Sb", "mean": 3.24, "tensor": [[4.31, 0, 0], [0, 4.31, 0], [0, 0, 1.08]]}, {"site": "F", "mean": -1.49, "tensor": [[-0.46, 0, 0], [0, -3.0, -0.49], [0, -0.15, -1.02]]}], "infrared_active_frequencies_cm-1": [62, 71, 106, 163, 180, 287, 340], "permittivity_that_each_adds": [15.6, 0.0, 0.0, 3.91, 0.02, 4.05, 0.07], "other_optical_frequencies_cm-1": [27, 44, 51, 73, 91, 95, 97, 123, 157, 180, 194, 198, 216, 292, 339, 435, 437], "highest_polar_longitudinal_frequency_cm-1": 479}, "ground_state": {"method": "r²SCAN+U", "program": "dft", "energy_above_hull_meV_per_atom": 373, "magnetic_order": "antiferromagnetic"}, "notes_on_the_results": {"notes": ["Of the 23.6 that the ions add to the mean permittivity, 15.6 comes from the vibration at 62 cm⁻¹ (kinetic energy 65% F and 29% Mn), 4.05 from that at 287 cm⁻¹ (60% F and 40% Mn) and 3.91 from that at 163 cm⁻¹ (49% Sb, 27% F and 24% Mn). The polar vibrations' mean frequency, weighted by what each adds and taken over inverse squares, is 74 cm⁻¹.", "The lowest optical vibration's kinetic energy is 100% F, and the highest one's 100% F.", "The lowest vibration at Γ, at 27 cm⁻¹, is too near zero to tell whether the crystal would distort.", "Where the gap without exact exchange is narrow or closed, as it is here, HSE06's electronic permittivity can be far off.", "Whether it has a gap depends on its magnetic state, since it is a metal in at least one other that was tried.", "The structure's symmetry forbids piezoelectricity.", "A comparison in PBEsol, with a U of 3.9 eV on Mn, on the crystal relaxed again, gave no result. In PBEsol+U the least direct gap is only 0.23 eV, under our limit of 0.3 eV, below which the response to a field may not be converged. That relaxation, and any run in PBEsol with phonons or Berry phases, count in this record's times, but not in its values."]}, "run_times": {"this_property": ["r²SCAN+U finite-difference Γ-point phonons with their ground state, 2 runs (12 atoms, spin-polarised): 3.9 min (160 k-points) and 5.3 min (500 k-points) on 16 vCPUs.", "r²SCAN+U single point with Berry-phase polarisation (12 atoms, 7×7×7 k-mesh, spin-polarised): 52 s on 4 vCPUs (Intel Xeon).", "r²SCAN+U single point with Berry-phase polarisation, 8 runs (12 atoms, 7×7×7 k-mesh, spin-polarised): 23 to 50 s each on 16 vCPUs (Intel Xeon), summing to 4.3 min.", "HSE06 single point (12 atoms, 45 k-points, spin-polarised): 26 s on 16 vCPUs (Intel Xeon).", "HSE06 DFPT permittivity and Born charges with their ground state (12 atoms, 45 k-points, further k-points of its own for the field's response, spin-polarised): 18 min on 32 vCPUs (Intel Xeon).", "PBEsol+U single point, 5 runs (12 atoms, spin-polarised): from 6 s (3×3×3 k-mesh, light settings) to 19 s (6×6×6 k-mesh) on 4 vCPUs (AMD EPYC), summing to 59 s.", "PBEsol+U relaxation (12 atoms, 96 k-points, spin-polarised, 6 steps): 25 s on 4 vCPUs (AMD EPYC).", "PBEsol+U search for the lowest filling of the orbitals (12 atoms, 3×3×3 k-mesh, spin-polarised, light settings): 8 s on 4 vCPUs (AMD EPYC).", "PBEsol+U single point with band energies (12 atoms, 192 k-points, bands at 96 k-points, spin-polarised): 18 s on 16 vCPUs (AMD EPYC).", "PBEsol+U single point with band energies, 4 runs (12 atoms, 192 k-points, spin-polarised): from 24 s (bands at 17 k-points) to 38 s (bands at 51 k-points) on 4 vCPUs (AMD EPYC), summing to 2.0 min.", "Together these used 14 vCPU-hours."]}}